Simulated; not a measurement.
{"film": "amorphous Ga–Zn oxide (Ga:Zn = 1:2)", "defect": "one N in place of an O", "series": "N atoms in place of O in amorphous Ga–Zn oxide (Ga:Zn = 1:2), from site to site", "method": "Plane-wave PAW DFT in our DFT code, at the one k-point (¼, ¼, ¼) and at the film's own fixed lattice. r²SCAN found the structures, with the middle of a smooth cutoff at 330 eV in the searches and then at 540 eV. HSE06, DD-PBE0 and HISS are single points at those structures, at 510 eV. DD-PBE0 has 1/ε∞ = 0.302 of exact exchange, by the film's calculated ε∞, and HISS is a double range-separated hybrid. An even number of electrons was relaxed without spin, and then tested for a lower magnetic state in r²SCAN, but not in the hybrids. \"HSE06, relaxed\" is no single point, but has each structure converged again in HSE06. At each charge DFT relaxed starting structures about the site. Where a first round of those gave a form of the wanted sort, with an even number of electrons, a learned potential proposed more. The lowest form of that sort was taken, which needn't be the lowest in the cell. Where hops were searched, it then settled, step by step, into any lower minimum that it reaches with its charge kept, either over less than 0.2 eV or, if that minimum is no hop away, by a way no higher than its lowest hop. The film wasn't annealed about it. At −1 it's the ion N³⁻ at the chosen O's site, or within 2.5 Å of it. At 0 that N has one hole, and at +1 it's bonded to a neighbouring O, wherever the two then lie. A lone N with two holes, or one that is bonded to several O, wasn't searched. A single hole counts as trapped if two atoms have at least 0.45 of its spin in r²SCAN, by Hirshfeld's moments. r²SCAN tends to spread a hole, and to distort the film too little about it. It may find none where a hybrid would, and the hybrids' single points may bind one too weakly. That, or a missed form, would make the correlation energy U too low. A formation energy has the Fermi level at the same method's conduction edge, counts N from ½N₂ and O from ½O₂ at rest, and has Kumagai and Oba's correction for a charge's images. A level (q/q′) is the Fermi level at which those charges' lowest forms tie. Unless they say otherwise, levels are counted from the same method's conduction edge in the perfect cell, with its atoms at rest, so a positive one is in the band. The valence edge is that cell's highest filled level, and a level under it means that the holes would rather be in the band. Two charges' forms may lie at different places, and what is calculated from both then includes the energy of that move. The edges are from a 2×2×2 mesh through Γ. Electrons that spread over more than a quarter of the atoms are the band's, and give no value. Atoms' charges and spins, lengths and harmonic wavenumbers are r²SCAN's, the last with all but the defect's own atoms held. A free energy adds the ideal gases, those atoms' modes and an O₂'s spin states, less the chosen O's three modes for each O of the film that those atoms include or replace, and no other change in the film's vibrations or edges. To see whether the glass itself had relaxed, each of r²SCAN's forms was undone and relaxed, which can miss a gain. A form one hop away wasn't, and may include one. It's the end of a hop that was recorded, and others may end lower. In, Ga and Zn count as bonded to O, F or N within 2.65, 2.35 and 2.5 Å, and to Cl within 0.35 more. Two anions are bonded within 2.1 Å, or 2.3 with Cl. A metal's count of O leaves out an added O₂. Its bond to O is broken or made if it passes that length by 0.15 Å on both sides. Coordinates are in Å from the middle of the defect's anions, or from the O that has most of a lone hole, as are a form's distances to the chosen site and to other forms. The film's change leaves out any atom that is added or taken out, with its bonds.", "film's_making": "The film is modelled by 7 cubic, periodic and stoichiometric cells of 156 atoms, with no surface and no hydrogen of their own. A learned potential cooled each from a melt, at 30 K/ps from 1,900 to 700 K, at no pressure. Most compositions were cooled more slowly, but those like this one then tend to crystallise. 1 more of this film's cells was dropped for beginning to crystallise. r²SCAN relaxed the cells to zero pressure, though a cube keeps a shear stress of about 1 GPa, and aged them: it put a vacancy (neutral, and +2) or a proton at each O, or a hydride beside each metal atom, relaxed, undid that and relaxed again, and kept any form that was over 0.04 eV lower with no O–O or metal–metal bond. A wider search can still find lower ones. A sputtered or ALD film isn't made so, and its structure may differ.", "known_errors": "At 30 sites of ten such defects in three compositions, r²SCAN's search was repeated with up to twice the starts and other random shakes. Of their 55 forms, 51 kept their energy within 0.05 eV. The other four differed by 0.3 to 0.5 eV (20 to 35% of r²SCAN's mean gap), two each way, so a search can miss a lower form. In cells four times as large, relaxed again in r²SCAN at the lower cutoff and with no new search, 55 formation energies moved by 0.13 eV, and 39 levels by 0.12 (root mean squares; both about 9% of that gap). Those of charged added O, of two holes and of two trapped electrons moved by up to 0.5. At the same structures, 16 r²SCAN levels differed in VASP by 0.04 eV, and 47 formation energies by 0.08 (root mean squares; 3 and 6% of that gap). From each method's conduction edge, 27 two-electron levels of added O, and of N, F or Cl in an O's place, lay on average 0.60 eV higher in r²SCAN than in the RPA with G₀W₀'s edge, and 0.42 higher in HSE06 (20 and 14% of G₀W₀'s gap). DD-PBE0's and HISS's differed from the RPA's by 2 and 4% of it (root mean squares).", "lab_check": "No energy or level of this defect in an amorphous film was compared with a measurement, so those and their trends with composition are unchecked. In crystals, the enthalpies of making Zn₃N₂, GaN and InN from their metals' oxides and N₂, with O₂ given off, were compared with measured ones, at 298 K and with r²SCAN's harmonic modes. HSE06's were 8% too low (0.39 eV for each N; a root mean square), which misses our bar of 0.2 eV, DD-PBE0's 8%, r²SCAN's 6% and HISS's 3%. HSE06's changes between metals were off by 22% of the measured changes, within our bar of 50%. In crystalline ZnO, the (0/−1) level's depth under the conduction edge was compared with a measured optical threshold. HSE06's was 45% too shallow (0.95 eV), which misses our bar of 0.3 eV, r²SCAN's 72%, DD-PBE0's 30% and HISS's 27%, though a threshold can overstate a level's depth. There HSE06 puts most of the neutral form's hole on N, as is observed. The level's change between oxides is unchecked. HSE06's gap of amorphous InGaZnO₄ is 21% under measured ones, and DD-PBE0's and HISS's are 8 to 9% over.", "cell": {"atoms": "Ga24 Zn48 O84", "side_Å": 12.56, "film's_density_g/cm³": 5.14}, "site": "cell 4, site 120 (Zn4), an O that was chosen at random, apart from its cell's others", "that_O_in_the_perfect_film": {"its_metals_(and_how_many_O_each_has)": "Zn at 1.96 Å (4 O), Zn at 1.97 Å (4 O), Zn at 1.99 Å (5 O), Zn at 2.00 Å (4 O)", "Bader_charge_e": -1.29, "electron's_potential_energy_over_the_mean_at_O_eV": 0.22, "atoms_within_3.5_Å_of_it_xyz": "O 0.00 0.00 0.00; Zn -1.05 -1.44 0.82; Zn 0.19 1.52 1.23; Zn 1.86 -0.69 -0.10; Zn -0.43 -0.86 -1.76; O 2.20 0.09 1.70; O -1.79 2.16 0.58; O -1.64 -2.20 -0.83; O 1.29 -1.92 -1.74; Zn 1.07 -1.41 2.63; Zn -2.04 2.00 -1.48; O -2.95 -0.78 1.13; O 1.74 -2.55 1.13; O 1.58 2.83 0.68; O -0.30 2.54 -2.20; O -0.85 -1.92 2.65; O 3.18 0.35 -1.19; O -1.48 -0.01 -3.09"}, "cell's_gap_eV": {"r²SCAN": 1.69, "HSE06": 2.92, "DD-PBE0": 4.14, "HISS": 3.82, "HSE06, relaxed": 2.95}, "calculated_static_permittivity_in_the_correction": 10.6, "charges": [{"charge": "+1", "starting_structures": "33, of which 4 shared their charge with a band, or had no bond to hold it", "it_is": "N bonded to an O", "bonds": ["O–N at 1.573 Å"], "its_anions": [{"atom": "O", "its_metals_(and_how_many_O_each_has)": "Zn at 1.94 Å (4 O), Zn at 2.03 Å (4 O), Zn at 2.23 Å (4 O)", "Bader_charge_e": -0.92}, {"atom": "N", "its_metals_(and_how_many_O_each_has)": "Zn at 1.96 Å (3 O), Zn at 2.00 Å (3 O), Zn at 2.00 Å (4 O)", "Bader_charge_e": -0.9}], "from_the_chosen_site_Å": 1.79, "film's_change": {"furthest_move": "O by 0.83 Å", "move_over_0.5_Å": "1 O and 2 Zn", "bonds_broken": "2 Zn–O", "bonds_made": "1 Ga–O"}, "atoms_within_3.5_Å_xyz": "O -0.11 0.58 -0.52; N 0.11 -0.58 0.52; Zn -2.12 0.58 -0.22; Zn -0.59 -2.13 -0.47; Zn 1.01 2.08 -0.03; Zn 0.23 0.20 2.36; Zn 1.81 -1.63 0.69; Zn -0.26 -0.10 -2.63; O -1.91 0.86 1.80; O -1.59 -1.37 -1.95; O 1.71 1.51 1.92; O 1.58 -0.64 -2.81; Ga 2.86 0.05 -1.64; O 2.81 1.68 -0.75; O 1.22 -3.16 -0.48; O 3.38 -0.86 -0.13", "its_own_atoms'_wavenumbers_cm⁻¹": [696, 616, 505, 436, 348, 273], "highest_filled_Kohn–Sham_level,_where_it's_over_the_valence_edge_and_lies_at_the_defect,_from_the_conduction_edge_eV": {"r²SCAN": -1.3, "HSE06": -2.4, "DD-PBE0": -3.59, "HISS": -3.27, "HSE06, relaxed": -2.27}, "formation_energy_eV": {"r²SCAN": 6.44, "HSE06": 6.77, "DD-PBE0": 7.35, "HISS": 7.36, "HSE06, relaxed": 6.76}, "of_which_the_images'_correction_in_r²SCAN_eV": 0.13, "to_add_for_a_free_energy_eV": {"against": "1 bar of N₂ and 0.2 bar of O₂"}}, {"charge": "0", "starting_structures": "9, of which 1 shared their charge with a band, or had no bond to hold it", "its_anions": [{"atom": "N", "its_metals_(and_how_many_O_each_has)": "Zn at 1.95 Å (3 O), Zn at 1.95 Å (4 O), Zn at 2.00 Å (3 O), Zn at 2.04 Å (4 O)", "Bader_charge_e": -1.2, "spin": 0.64}], "atoms_with_at_least_0.1_of_the_hole's_spin": [{"atom": "N", "its_metals_(and_how_many_O_each_has)": "Zn at 1.95 Å (3 O), Zn at 1.95 Å (4 O), Zn at 2.00 Å (3 O), Zn at 2.04 Å (4 O)", "Bader_charge_e": -1.2, "spin": 0.64, "is_the_defect's_own_atom": true}], "from_the_chosen_site_Å": 0.09, "film's_change": {"furthest_move": "Zn by 0.16 Å"}, "atoms_within_3.5_Å_xyz": "N 0.00 0.00 0.00; Zn -1.09 -1.39 0.82; Zn 0.33 1.41 1.31; Zn -0.44 -0.94 -1.71; Zn 1.90 -0.72 -0.20; O 2.19 -0.03 1.63; O -1.80 2.10 0.58; O 1.32 -1.99 -1.71; O -1.66 -2.31 -0.79; Zn 1.05 -1.53 2.60; Zn -2.03 2.01 -1.45; O 1.64 2.77 0.70; O -0.29 2.47 -2.21; O -3.01 -0.85 1.13; O 1.75 -2.66 1.13; O -0.87 -2.00 2.63; O -1.44 -0.16 -3.13; O 3.25 0.31 -1.21", "formation_energy_eV": {"r²SCAN": 4.61, "HSE06": 4.77, "DD-PBE0": 4.79, "HISS": 4.85, "HSE06, relaxed": 4.75}}, {"charge": "−1", "starting_structures": "25", "it_is": "a nitride ion", "its_anions": [{"atom": "N", "its_metals_(and_how_many_O_each_has)": "Zn at 1.94 Å (3 O), Zn at 1.97 Å (3 O), Zn at 1.98 Å (4 O), Zn at 2.04 Å (3 O), Zn at 2.09 Å (4 O)", "Bader_charge_e": -1.56}], "from_the_chosen_site_Å": 0.31, "film's_change": {"furthest_move": "Zn by 0.82 Å", "move_over_0.5_Å": "1 Zn", "bonds_broken": "1 Zn–O"}, "atoms_within_3.5_Å_xyz": "N 0.00 0.00 0.00; Zn -0.90 -1.43 0.96; Zn 1.86 -0.63 -0.10; Zn 0.36 1.30 1.45; Zn -0.30 -1.21 -1.61; Zn -1.35 1.24 -1.01; O -1.69 2.02 0.88; O 2.32 -0.16 1.81; O -1.53 -2.47 -0.59; O 1.47 -2.09 -1.60; O -0.11 2.33 -2.05; O -1.30 -0.28 -2.97; O 1.76 2.64 0.87; O -2.86 -0.95 1.32; Zn 1.21 -1.65 2.70; Ga -3.13 0.88 1.06; O -3.33 0.60 -0.88", "its_own_atoms'_wavenumbers_cm⁻¹": [597, 551, 497], "highest_filled_Kohn–Sham_level,_where_it's_over_the_valence_edge_and_lies_at_the_defect,_from_the_conduction_edge_eV": {"r²SCAN": -1.02, "HSE06": -2.09, "DD-PBE0": -3.25, "HISS": -2.85, "HSE06, relaxed": -2.13}, "formation_energy_eV": {"r²SCAN": 4.03, "HSE06": 3.76, "DD-PBE0": 3.31, "HISS": 3.62, "HSE06, relaxed": 3.74}, "of_which_the_images'_correction_in_r²SCAN_eV": 0.13, "to_add_for_a_free_energy_eV": {"against": "1 bar of N₂ and 0.2 bar of O₂", "100 °C": -0.05}}], "between_the_charges'_forms_in_r²SCAN_Å": {"+1 and 0": 1.7, "+1 and −1": 1.5, "0 and −1": 0.3}, "levels_from_the_conduction_edge_eV": {"(+1/−1)": {"r²SCAN": -1.21, "HSE06": -1.5, "DD-PBE0": -2.02, "HISS": -1.87, "HSE06, relaxed": -1.51}, "(+1/0)": {"r²SCAN": -1.83, "HSE06": -2.0, "DD-PBE0": -2.56, "HISS": -2.52, "HSE06, relaxed": -2.01}, "(0/−1)": {"r²SCAN": -0.58, "HSE06": -1.01, "DD-PBE0": -1.49, "HISS": -1.23, "HSE06, relaxed": -1.01}}, "those_levels_over_the_valence_edge_eV": {"(+1/−1)": {"r²SCAN": 0.48, "HSE06": 1.41, "DD-PBE0": 2.11, "HISS": 1.95, "HSE06, relaxed": 1.44}, "(+1/0)": {"r²SCAN": -0.14, "HSE06": 0.92, "DD-PBE0": 1.58, "HISS": 1.3, "HSE06, relaxed": 0.94}, "(0/−1)": {"r²SCAN": 1.11, "HSE06": 1.91, "DD-PBE0": 2.65, "HISS": 2.59, "HSE06, relaxed": 1.93}}, "correlation_energy_U,_the_second_electron's_level_less_the_first's_eV": {"r²SCAN": 1.26, "HSE06": 1.0, "DD-PBE0": 1.08, "HISS": 1.29, "HSE06, relaxed": 1.0}, "stablest_of_these_charges_at_the_conduction_edge,_before_any_hop": {"r²SCAN": "−1", "HSE06": "−1", "DD-PBE0": "−1", "HISS": "−1", "HSE06, relaxed": "−1"}, "those_methods_agree_on_it": true, "formation_energy_of_this_site's_bare_vacancy,_before_any_settling_elsewhere,_by_charge_eV": {"+2": {"r²SCAN": 4.19, "HSE06": 4.56, "DD-PBE0": 5.62, "HISS": 5.44, "HSE06, relaxed": 4.59}, "0": {"r²SCAN": 3.82, "HSE06": 3.67, "DD-PBE0": 3.79, "HISS": 4.12, "HSE06, relaxed": 3.66}}, "energy_of_filling_it_from_½N₂,_with_electrons_at_the_conduction_edge_eV": {"from charge 0 to −1": {"r²SCAN": 0.21, "HSE06": 0.09, "DD-PBE0": -0.49, "HISS": -0.5, "HSE06, relaxed": 0.08}, "from charge +2 to −1": {"r²SCAN": -0.16, "HSE06": -0.8, "DD-PBE0": -2.31, "HISS": -1.82, "HSE06, relaxed": -0.85}}, "notes": ["In r²SCAN the level (+1/0) is under the valence edge, so that charge's holes would rather be in the band."], "note_on_the_runs": "A run of rough relaxations has up to four, with the time of all and the steps of the longest.", "run_times": ["rough r²SCAN relaxations of a search, in our DFT code, 29 runs (156 atoms): 64 to 1,468 s each on 4 vCPUs (AMD EPYC, Intel Xeon).", "relaxations with a learned potential, and not DFT, 2 runs (156 atoms): 5 to 10 s each on one shared H100.", "r²SCAN relaxation and single point, in our DFT code, 4 runs (156 atoms): 193 to 750 s each on 8 vCPUs (AMD EPYC, Intel Xeon).", "single points in HSE06, DD-PBE0, HISS, with the search for lower states, in our DFT code, 4 runs (156 atoms): 38 to 95 s each on one H100.", "HSE06 relaxation and single point, in our DFT code, 4 runs (156 atoms): 20 to 43 s each on one H100.", "r²SCAN force constants by finite differences, in our DFT code, 3 runs (156 atoms): 165 to 395 s each on 8 vCPUs (AMD EPYC).", "the molecule N₂ in each method, with its modes, in our DFT code (2 atoms): 148 s on 8 vCPUs (AMD EPYC).", "the molecule O₂ in each method, in our DFT code (2 atoms): 43 s on one H200.", "single points in r²SCAN, HSE06, DD-PBE0, HISS, with the search for lower states, in our DFT code (156 atoms): 116 s on one H100.", "single points in HSE06, with the search for lower states, in our DFT code (156 atoms): 33 s on one H100."]}